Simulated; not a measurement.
{"formula": "Bi7Ta3O18", "space_group": "P1", "property": "surface energy and band edges", "of": {"face": "(1 0 0)", "terminations": ["2 O, with O at 0.15 Å beneath it as cut", "O, with Bi at 0.11 Å and 2 O at 0.27 Å beneath it as cut"]}, "method": {"name": "r²SCAN on a slab", "program": "dft"}, "notes": ["The slab's two sides differ, so its energy and stress are their means, and any pair of numbers is in the order of the terminations.", "The slab is bare and stoichiometric. A learned potential (PET-OMat) chose its cut.", "The values leave out spin–orbit coupling.", "The remaining notes are on the crystal's structure and ground state.", "With spin–orbit coupling a gap in r²SCAN is usually too narrow, so it needn't be nearer the real one than the gap without."], "caution": "Some of these results are doubtful; see the notes after them.", "structure": {"cell": {"a": 6.655, "b": 7.613, "c": 16.687, "alpha": 103.15, "beta": 94.23, "gamma": 90.06}, "sites": [["Bi", "1a", 0, 0, 0], ["Bi", "1a", 0.0025, 0.4811, 0.9764], ["Bi", "1a", 0.132, 0.0336, 0.5845], ["Bi", "1a", 0.1297, 0.5413, 0.6197], ["Bi", "1a", 0.2998, 0.9045, 0.7992], ["Bi", "1a", 0.3573, 0.3889, 0.7959], ["Bi", "1a", 0.4681, 0.7556, 0.016], ["Bi", "1a", 0.4751, 0.2534, 0.0173], ["Bi", "1a", 0.6162, 0.8046, 0.616], ["Bi", "1a", 0.6292, 0.2927, 0.5884], ["Bi", "1a", 0.669, 0.0984, 0.2009], ["Bi", "1a", 0.7206, 0.5939, 0.1897], ["Bi", "1a", 0.9013, 0.7033, 0.4116], ["Bi", "1a", 0.9587, 0.2159, 0.4048], ["Ta", "1a", 0.1915, 0.8427, 0.188], ["Ta", "1a", 0.1952, 0.341, 0.1902], ["Ta", "1a", 0.418, 0.4611, 0.4167], ["Ta", "1a", 0.4237, 0.9566, 0.4119], ["Ta", "1a", 0.828, 0.6462, 0.7936], ["Ta", "1a", 0.8334, 0.1417, 0.7908], ["O", "1a", 0.1228, 0.579, 0.7598], ["O", "1a", 0.1276, 0.1781, 0.7781], ["O", "1a", 0.1179, 0.505, 0.434], ["O", "1a", 0.1239, 0.9272, 0.4443], ["O", "1a", 0.1348, 0.5978, 0.2007], ["O", "1a", 0.1625, 0.3143, 0.0606], ["O", "1a", 0.1655, 0.739, 0.0616], ["O", "1a", 0.2421, 0.0777, 0.1605], ["O", "1a", 0.2882, 0.8222, 0.6656], ["O", "1a", 0.303, 0.9275, 0.2993], ["O", "1a", 0.3086, 0.9812, 0.9652], ["O", "1a", 0.3179, 0.3677, 0.2978], ["O", "1a", 0.316, 0.4717, 0.9347], ["O", "1a", 0.333, 0.3243, 0.6473], ["O", "1a", 0.3575, 0.2192, 0.4375], ["O", "1a", 0.4568, 0.9779, 0.5372], ["O", "1a", 0.4601, 0.563, 0.5369], ["O", "1a", 0.4711, 0.6983, 0.3952], ["O", "1a", 0.4912, 0.3664, 0.156], ["O", "1a", 0.4913, 0.7872, 0.1577], ["O", "1a", 0.5472, 0.1005, 0.8026], ["O", "1a", 0.553, 0.7032, 0.8035], ["O", "1a", 0.6449, 0.0378, 0.0725], ["O", "1a", 0.6947, 0.0068, 0.4012], ["O", "1a", 0.6992, 0.4034, 0.4058], ["O", "1a", 0.7378, 0.5294, 0.0644], ["O", "1a", 0.7766, 0.5397, 0.6687], ["O", "1a", 0.7744, 0.1382, 0.6723], ["O", "1a", 0.798, 0.41, 0.8208], ["O", "1a", 0.8812, 0.7813, 0.5385], ["O", "1a", 0.8872, 0.8817, 0.764], ["O", "1a", 0.9038, 0.1604, 0.912], ["O", "1a", 0.9113, 0.8939, 0.197], ["O", "1a", 0.9153, 0.2987, 0.2016], ["O", "1a", 0.9311, 0.7474, 0.9066], ["O", "1a", 0.9693, 0.2572, 0.533]], "relaxed_in": "r²SCAN", "starting_structure": "a measured one from the Crystallography Open Database", "slab": {"atoms": 168, "thickness_A": 19.9, "surface_cell": {"a": 7.61, "b": 16.69, "gamma": 103.1}}}, "values": {"mean_surface_energy_J_per_m2": null, "ionisation_energy_eV": null, "electron_affinity_eV": null}, "ground_state": {"method": "r²SCAN", "program": "dft", "energy_above_hull_meV_per_atom": 3, "magnetic_order": "none"}, "notes_on_the_results": {"notes": ["As cut, the slab has an electric field inside, from a polar cut or from charge that passes between its sides, and it wasn't relaxed. Another termination of this face needn't have one. Such a field tilts a slab's levels, and makes its energy depend on its thickness. So its figures are unreliable, and none is given as a value.", "The cut breaks 11.3 Bi–O (2.20 to 2.68 Å) and 1.6 Ta–O (1.89 to 1.96 Å) bonds per nm², besides 4.9 Bi–O (2.72 to 2.93 Å) contacts, for the two new faces together.", "The remaining notes are on the crystal's structure and ground state.", "The ground state's band edges weren't searched for again with spin–orbit coupling, so its gap with that may be too wide.", "Without spin–orbit coupling, a wide gap in r²SCAN of an oxide of Bi is typically within about 10% of the measured edge of absorption."], "on_the_method": {"known_error": "None applies, since it gives no value."}}, "run_times": {"this_property": ["The learned potential PET-OMat, first guess at the structure, which DFT may not use (56 atoms): 16 s on 4 vCPUs (Intel Xeon).", "The learned potential PET-OMat, screening and relaxations of candidate slabs, 6 runs: from 3.8 min (at most 128 atoms, 1 face) to 25 min (at most 128 atoms, 9 faces) on 16 vCPUs, summing to 53 min.", "r²SCAN single point, 32 runs: from 24 s (56 atoms, 32 k-points) to 23 min (168 atoms, 32 k-points, cell with vacuum) on 16 vCPUs, summing to 4.4 h.", "r²SCAN single point, 2 runs (56 atoms, 24 k-points): 2.2 to 3.5 min each on 4 vCPUs (Intel Xeon).", "r²SCAN relaxation in a fixed cell, 2 runs (3 k-points, cell with vacuum): 4.0 min (112 atoms, 10 steps) and 9.8 min (168 atoms, 20 steps) on 16 vCPUs (Intel Xeon).", "r²SCAN single point with band energies, 3 runs: from 19 s (56 atoms, 9 k-points, bands at 1 k-point) to 6.6 min (168 atoms, 8 k-points, bands at 17 k-points, cell with vacuum) on 16 vCPUs, summing to 7.4 min.", "HSE06 single point with band energies (56 atoms, 9 k-points, bands at 3 k-points): 2.2 min on 32 vCPUs (Intel Xeon).", "Together these used 92 vCPU-hours.", "These runs were for 11 cuts of its faces together."]}}